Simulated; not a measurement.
{"formula": "Fe3Si", "space_group": "Fm-3m", "property": "the elastic constants, and the bulk, shear and Young's moduli", "method": {"name": "small strains, starting from the crystal as relaxed in PBEsol", "program": "our DFT code", "run_in": "PBEsol", "as_run": ["Our DFT code strained the relaxed crystal, in PBEsol."], "in_general": "The cell is strained slightly along each independent direction, its atoms are relaxed, and the elastic constants are read from the stresses, in the ground state's own method and magnetic order. The moduli are Hill's means for a dense polycrystal at 0 K. They say how a perfect crystal gives at first, and nothing of when it yields or breaks. Our DFT code, VASP or ABINIT gives the forces and stresses, and our own scripts fit the constants to them. Outside our DFT code they also relax the atoms, and they correct VASP's stress for its cutoff."}, "notes": ["Our DFT code strained the relaxed crystal, in PBEsol."], "values": {"bulk_modulus_in_GPa": 218, "shear_modulus_in_GPa": 111, "Young's_modulus_in_GPa": 286}, "structure": {"cell": {"a": 5.528}, "sites": [["Fe", "4a", 0, 0, 0], ["Fe", "8c", 0.25, 0.25, 0.25], ["Si", "4b", 0.5, 0.5, 0.5]], "relaxed_in": "PBEsol", "starting_structure": "a measured one from the Crystallography Open Database"}, "notes_on_the_results": {"notes": ["Elastic constants in GPa (atoms relaxed under strains of about 2%): C₁₁ = 303, C₁₂ = 176, C₄₄ = 162.", "A polycrystal, by Hill's mean: bulk modulus 218 GPa, shear modulus 111 GPa, Young's modulus 286 GPa, Poisson's ratio 0.28."]}, "run_times": {"this_calculation": ["Our DFT code, PBEsol relaxation in a fixed cell for the elastic constants, 3 runs (4 atoms, 19×19×19 k-mesh, spin-polarised): from 4 s (1 step) to 77 s (3 steps) on 16 vCPUs, summing to 2.1 min."]}}